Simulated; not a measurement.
{"formula": "BaAlGeH", "space_group": "P3m1", "property": "piezoelectric response", "method": {"name": "r²SCAN, from the Berry phases and stresses of strained cells, the Born charges and the vibrations at Γ, at 0 K", "program": "dft", "known_error": "In our tests of r²SCAN on three crystals like wurtzite, d₃₃ was 2 to 20% from the measured one, and a soft crystal's coefficients, or those whose electrons' and atoms' parts largely cancel, can be much further off."}, "notes": ["The H nuclei's zero-point motion is left out, and can change the response greatly where a hydrogen bond is short or a group of atoms turns easily.", "The coefficients are the independent ones of one domain, in Voigt's notation, with x along a and y in the plane of a and b. e is for a held strain, and d for a free crystal. Both change sign in the inverted crystal."], "caution": "Some of these results are doubtful; see the notes after them.", "structure": {"cell": {"a": 4.345, "c": 5.264}, "sites": [["Ba", "1a", 0, 0, 0], ["Al", "1b", "1/3", "2/3", 0.4603], ["Ge", "1c", "2/3", "1/3", 0.5478], ["H", "1b", "1/3", "2/3", 0.1334]], "relaxed_in": "r²SCAN", "starting_structure": "a measured one, of the deuterated compound, from the Crystallography Open Database"}, "values": {"largest_longitudinal_e_C_per_m2": 0.28, "largest_longitudinal_d_pC_per_N": 3.0, "largest_shear_d_pC_per_N": 3.7, "size_of_hydrostatic_d_pC_per_N": 5.7, "largest_longitudinal_g_mV_m_per_N": 18.8, "largest_thickness_coupling_k2_percent": 0.7, "largest_shear_thickness_coupling_k2_percent": 0.5, "largest_clamped_film_e31f_C_per_m2": 0.35, "largest_harvesting_figure_GPa": 0.76, "e_C_per_m2": {"e15": 0.16, "e22": 0.15, "e31": -0.28, "e33": -0.28}, "d_pC_per_N": {"d15": 3.0, "d22": 1.1, "d31": -1.4, "d33": -3.0}, "elastic_constants_GPa": {"C11": 127, "C12": 27.5, "C13": 23.2, "C33": 72.8, "C44": 41.9, "C14": -16.3}}, "ground_state": {"method": "r²SCAN", "program": "dft", "energy_above_hull_meV_per_atom": 0, "magnetic_order": "none"}, "notes_on_the_results": {"notes": ["The longitudinal e is largest in size along c, at −0.28 C/m². Of that, +0.29 comes from the electrons with the atoms held, and −0.57 from the atoms' shifts, to which the vibration at 1322 cm⁻¹ (97% H, by kinetic energy) gives −0.40.", "A plate's most nearly longitudinal thickness vibration has a coupling k² of up to 0.7%, with the plate's normal along c. Along it, the static permittivity with the cell held is 17.8, and the stiffness against stretching is 73 GPa. A shear thickness vibration's k² is up to 0.5%, with the normal along a. Its motion is along (x, y, z) = (0.00, 0.78, −0.62), with an e of 0.22 C/m² in size and a stiffness at zero field of 62.5 GPa. The static permittivity along that normal is 18.1.", "In a film that its substrate holds in the plane, the transverse coefficient e₃₁,f, which is the charge on its faces for a stretch in the plane, is up to 0.35 C/m² in size, with the film's normal along (x, y, z) = (0.00, −0.54, 0.84). With that normal, e₃₁,f is −0.35 C/m² for a stretch along (x, y, z) = (0.00, 0.84, 0.54), against −0.07 for one across that. Of the −0.35, +0.01 comes from the electrons with the atoms held, and −0.36 from the atoms' shifts. The harvesting figure e₃₁,f²/ε is up to 0.76 GPa, with the normal along (x, y, z) = (0.00, −0.54, 0.84), where the film's relative permittivity is 17.9.", "In size, the largest longitudinal d is 3.0 pC/N, along c. The largest voltage coefficient g of a plate with electrodes on its faces, which is d over the free crystal's permittivity, both along its normal, is 18.8 mV m/N, along c. The largest shear coefficient of any cut is 3.7 pC/N in size, with the field along a, and the shear in a plane that contains the field. The hydrostatic coefficient, which is the polarisation that an equal pressure on all sides gives, is 5.7 pC/N in size. For a field along the polar axis, in whichever sense gives the larger result, the least of the three principal strain coefficients is 1.4 pC/N, so the crystal swells in every direction.", "A run warned that its k-mesh is coarse for the Berry phase, since the states at two neighbouring points overlap by only 0.77. So e and the figures that follow from it may be off, by an amount that we haven't tested.", "The remaining notes are on the crystal's structure and ground state.", "At its size, the gap in r²SCAN is typically 20 to 40% too narrow, by our tests, and can be under half the real one."]}, "run_times": {"this_property": ["r²SCAN DFPT Γ-point phonons, permittivity and Born charges with their ground state (4 atoms, 288 k-points, 972-point k-mesh for the density and further k-points of its own for the field's response): 36 s on 16 vCPUs (Intel Xeon).", "r²SCAN single point with Berry-phase polarisation, 5 runs (4 atoms, 448 k-points): 8 to 13 s each on 4 vCPUs (Intel Xeon), summing to 59 s.", "Together these used 14 vCPU-minutes."]}}